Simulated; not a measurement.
{"formula": "Ba4SnS5", "space_group": "I4", "property": "barrier to an ion's migration", "of": {"ion": "Ba", "charge": 2, "mechanism": "vacancy", "path": "the easiest that leads in all three directions"}, "method": {"name": "r²SCAN+rVV10 in a supercell, on paths from nudged elastic bands in the learned potential PET-MAD", "program": "The DFT code, with UPET 0.3.1 and ASE 3.30 for the paths", "known_error": "For doubly charged ions in crystals without moments we have compared only four barriers with measurements, which plain r²SCAN missed by 0.1 to 0.3 eV, three of them too low."}, "notes": ["The barrier is the least energy, above the lowest form of one isolated vacancy, at which the hops that were found join into one network in three directions. The energy to make the vacancy, its binding to other defects, and zero-point motion are left out.", "The supercell has 80 atoms and repeats every 14.0 Å, with the crystal's lattice held. The vacancy is made by removing Ba²⁺, against a uniform background charge, so no polaron goes with it.", "The potential's own figures and the size corrections come from structures that the learned potential PET-MAD relaxed and DFT didn't. The potential was trained on r²SCAN, and has no notion of charge.", "Each energy has its own size correction, for the strain between the defect and its periodic copies, which the potential finds in a cell of 320 atoms. By a sum over point charges, the charge's interaction with its copies makes the barrier too high by about 0.4 eV divided by the static permittivity, which wasn't calculated.", "The search follows a limited number of forms and hops, and can miss a lower path.", "Fixed settings of the search for hops, unless a run says otherwise: BFGS relaxes the defect's forms to 0.015 eV/Å or for 150 steps, whichever comes first. Each hop is first relaxed halfway along, in up to 5 of the roomiest ways past the atoms in between. Only hops that may bear on a barrier, and a few more, get a band, by one of those ways. Another way gets one only if its middle lies below that band's top, so a lower way can be missed. A band starts with 5 to 9 images between its ends, and has springs of 1 eV/Å² and the improved tangent. FIRE moves it to 0.3 eV/Å or for 25 steps, and then, with its top image climbing and looser limits for the others, to 0.04 eV/Å or for 80 steps. A band that passes a resting place is split there. A top image that hasn't settled is then moved on its own, by BFGS. A hop is given up if its ends relax to other places, if over 0.12 eV/Å is left on its top image, or if an atom jumps over 2.2 Å between images. In a larger cell BFGS relaxes each form and saddle to 0.01 eV/Å or for 110 steps, with a saddle kept from moving along its unstable mode, or along its band if none is found. It counts as lost there if its fastest atom's distance to one of its 4 nearest neighbours changes by over 0.3 Å. Any band still running 120 minutes into the search is stopped, and so is any relaxation at 180 minutes.", "Fixed settings of the denser bands in PET-MAD: up to 12 hops that still have no saddle, and may decide the easiest path or the barrier that was asked for, get such bands from two starts, and keep the lower. Those have 7 to 35 images between their ends, whatever number the run has set, and springs of 5 eV/Å². FIRE moves them whole for up to 250 steps, and only then do their top images climb, by BFGS. They are given up 220 minutes into the search, and in this potential the search's other two limits on time are 180 minutes longer than usual.", "Fixed settings of DFT's correction of a hop: it takes up to 10 quasi-Newton steps, which start from the potential's force constants and move no atom over 0.2 Å. They end once the next is predicted to change the energy by under 0.02 eV, or 0.06 after the last that is allowed, and that change is added. A saddle whose first forces reach 0.15 eV/Å (rms) is also tested by a step off it, if any step is left.", "The values leave out spin–orbit coupling.", "The remaining notes are on the crystal's structure and ground state.", "The gap in r²SCAN+rVV10 is typically 20 to 30% too narrow, by our tests."], "caution": "Some of these results are doubtful; see the notes after them.", "values": {"barrier_in_all_three_directions_eV": 1.27, "hops_calculated_in_DFT": [{"between": "two Ba sites", "length_Å": 4.41, "direction": "along ⟨210⟩", "saddle_above_the_lowest_form_eV": 1.12}, {"between": "two Ba sites", "length_Å": 4.45, "saddle_above_the_lowest_form_eV": 1.27}, {"between": "two Ba sites", "length_Å": 4.49, "saddle_above_the_lowest_form_eV": 1.38}], "neighbours_of_the_moving_ion": {"at_the_limiting_saddle": "4 S at 2.88 to 3.30 Å and 2 Sn at 3.59 to 4.16 Å", "nearest_other_atom_there": "Ba at 3.69 Å", "nearest_S_there_had_they_not_moved": "2.31 to 3.60 Å", "nearest_S_when_it_is_on_its_lattice_site": "6 at 3.14 to 3.21 Å"}, "size_correction_in_the_barrier_eV": -0.01, "by_the_learned_potential_alone": {"barrier_in_all_three_directions_eV": 1.25, "energies_along_the_limiting_hop_without_size_correction_eV": [0.04, 0.19, 0.44, 0.84, 1.15, 1.26, 1.16, 0.86, 0.48, 0.19, 0.01], "limiting_hop_bows_by_Å": 0.5}}, "structure": {"cell": {"a": 9.921, "c": 6.36}, "sites": [["Ba", "8c", 0.1002, 0.2979, 0], ["Sn", "2a", 0, 0, 0.4881], ["S", "2a", 0, 0, 0.0888], ["S", "8c", 0.0968, 0.2942, 0.499]], "relaxed_in": "r²SCAN+rVV10", "starting_structure": "a calculated one from the Alexandria database"}, "ground_state": {"method": "r²SCAN+rVV10", "program": "dft", "energy_above_hull_meV_per_atom": 41, "magnetic_order": "none"}, "notes_on_the_results": {"notes": ["In PET-MAD the perfect supercell is slightly unstable: relaxed from small random shifts, its atoms end up to 0.22 Å from their sites, and its energy falls by 0.5 meV per atom, or 0.04 eV in all. The hops are those of the distorted supercell, with one of each kind standing for the rest, though sites that should be alike differ by 0.04 eV.", "On the potential's vacancy and saddle, r²SCAN+rVV10 found forces of 0.11 eV/Å (rms). Relaxing them in r²SCAN+rVV10 moved atoms by up to 0.13 Å. That took 1 step for the vacancy and 1 step for the saddle.", "Of 8 candidate hops, the potential has a finished band for 5. With no correction for the cell's size, it has the limiting hop's top at 1.26 eV. The lowest hops that this calculation left to the potential are one of 4.49 Å, with its top at 1.54 eV; one of 4.48 Å along ⟨210⟩, at 1.82 eV. Those with no finished band include one of 6.28 Å in the ab plane, whose roughly relaxed middle lies at 4.35 eV.", "The easiest path takes 1.28 eV, by a calculation that rests partly on structures which only the potential relaxed. The barrier in three directions comes out the lower only by the two calculations' errors.", "In the supercell the potential has 1.25 eV for the saddle that limits its own easiest path, and on the same structures, with no atom moved, a second potential, PET-OMat, has 1.26 eV."]}, "run_times": {"this_property": ["The learned potential PET-MAD, relaxations and nudged elastic bands for a vacancy's hops, then single points of the smaller cell in PET-OMat (79 atoms, at least 5 paths, minima and saddles relaxed again with 319 atoms): 6.2 min on 16 vCPUs (Intel Xeon).", "The learned potential PET-MAD, finite-difference Hessian to precondition DFT's steps, 4 runs (79 atoms): 48 to 66 s each on 4 vCPUs (AMD EPYC), summing to 3.6 min.", "r²SCAN+rVV10 single point, 8 runs (79 atoms, 1 k-point, charged cell): 10 to 30 s each on 16 vCPUs, summing to 1.9 min.", "Together these used 2.4 vCPU-hours."]}}